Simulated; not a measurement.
{"film": "amorphous AlN", "gas": "He", "method": "Plane-wave PAW DFT in VASP 6.6.1, at Γ, in fixed periodic cells with one neutral molecule or atom of the gas. The learned potential PET-MAD-S 1.6, with D3, proposed the sites and paths, and chose the optimiser's steps. Any structure here was then relaxed on r²SCAN+rVV10's own forces, with a cutoff of 400 eV and VASP's standard PAW datasets for most non-metals. Those settings also gave the vibrations, and leave multiple bonds such as N₂'s about 1% too long. Energies are single points at those structures, with more accurate datasets and a cutoff of 600 eV, in r²SCAN+rVV10, rev-vdW-DF2, PBE0-D3(BJ) and r²SCAN. The last lacks long-range dispersion, and any of them may prefer another site or path than the first's. Spin is assumed to be absent. Energies have no zero-point or thermal term, unless they say so.", "cells": "The film is modelled by 6 periodic cells, with no surface, which were chosen from 12 for a low energy and a wide gap. First the learned potential PET-MAD-S 1.6 quenched them from the melt at a median of about 100 K/ps, with springs to keep hot anions from pairing. r²SCAN, in an earlier build of our DFT code, then aged each by keeping whichever of over 100 local disturbances lowered it, and r²SCAN+rVV10 relaxed it to zero stress. This case tried 5 of them, with their atoms relaxed again in VASP.", "check_against_measurements": "This case has no verdict of its own. r²SCAN+rVV10's medians, with zero-point energy, were compared with measurements by marks that were set beforehand. For He, Ne, H₂, O₂, Ar and N₂ in plain, melt-quenched amorphous SiO₂ they're 0.07 eV from silica glass's heats of solution on average, and five bind too strongly. That passes the mark of 0.1 eV, but is 64% of their mean size, so it shows little more than that they're small. SiO₂ of ordinary density that was built by bond switching does the same.", "known_errors": "These are in r²SCAN+rVV10, with percentages of the values' mean size. A case's cells scatter by 0.12 eV (33%) on average, as a standard deviation, so a median of five is itself rough. In cells of 22 films, nearly all of light elements, eight k-points, relaxing at the final settings, or single points in a second code (our DFT code) each moved the value by at most 0.006 eV (under 2%) on average, as did eight copies of the cell with one molecule, in the learned potential. A harder search from another seed found a site more than 0.05 eV lower in 1 of 30 cells, by 0.38 eV (57% of that one).", "film_alone": {"atoms_in_a_cell": {"Al": 54, "N": 54}, "density_g_per_cm3": 3.12, "median_gap_at_Γ_eV": {"r²SCAN+rVV10": 2.69, "rev-vdW-DF2": 2.27, "PBE0-D3(BJ)": 4.21, "r²SCAN": 2.74}}, "definitions": "A cell's energy of solution is that of moving one molecule or atom from the vacuum to the lowest site found in that cell, and is negative where it binds. The gas has to stay whole, with no new covalent bond, though it may bind to a metal's ion, and H₂O, NH₃, HF and H₂ to any cation. The potential relaxed it from dozens of starts in each cell, and r²SCAN+rVV10 from the lowest few of those. A real film also has rare sites that cells so small lack, which could hold the first of a gas more tightly. The gas's vibrations are harmonic, with the film held. One whose force constant is negative or under 0.05 eV/Å² is listed as soft, and is raised to that wherever it's used. The film's strain energy is that of its atoms as they stand, with the gas taken away, minus the relaxed film's. Two of the film's atoms count as bonded up to 0.33 Å beyond their covalent radii's sum, but not a metal to a metal, Si or Ge, nor two cations that only share an edge. A bond is listed as broken or made only if their distance also changes by more than 0.5 Å.", "cells_with_a_value": 5, "median_energy_of_solution_eV": {"r²SCAN+rVV10": 0.55, "rev-vdW-DF2": 0.59, "PBE0-D3(BJ)": 0.5, "r²SCAN": 0.6}, "methods_with_dispersion_agree": {"on_the_sign": true, "spread_eV": 0.09, "as_a_percent_of_r²SCAN+rVV10's": 16}, "r²SCAN+rVV10's_median_with_the_gas's_zero-point_energy_eV": 0.62, "by_cell": {"cell 1": {"energy_above_the_free_gas_eV": {"r²SCAN+rVV10": 0.59, "rev-vdW-DF2": 0.63, "PBE0-D3(BJ)": 0.55, "r²SCAN": 0.65}, "r²SCAN+rVV10": {"zero-point_energy_above_the_free_gas's_eV": 0.07, "gas's_wavenumbers_per_cm": [230, 390, 520], "nearest_contacts_Å": "He···Al 2.32, He···N 2.42, He···N 2.43, He···Al 2.52, He···Al 2.55, He···Al 2.58", "gas's_Bader_charge": -0.06, "from_its_centre_to_the_untouched_film's_nearest_atom_Å": 2.28, "film's_largest_move_Å": "Al 0.08", "film's_strain_energy_eV": 0.03, "film's_bonds_changed": "none", "film's_atoms_within_4_Å_of_that_centre": "Al 0.04 -2.30 0.28; N 1.42 1.96 -0.14; N -1.31 -1.80 -0.97; Al 0.26 2.19 1.22; Al 0.31 1.89 -1.69; Al -1.45 -0.28 2.11; N -2.54 0.33 0.75; N 0.75 0.22 -2.56; N -0.27 -1.71 2.05; N 1.75 -1.92 -0.72; N -0.14 1.03 2.51; Al -0.55 -1.15 -2.57; Al 1.05 -0.39 2.80; Al 2.96 0.97 0.48; Al -2.92 -1.17 -0.33; Al -2.54 1.94 -0.35; Al 2.41 -0.69 -2.01; N 2.69 -0.30 1.81; N -1.13 3.21 0.53; Al 2.82 -1.97 0.87; N -2.04 2.22 -2.12; N 3.66 0.46 -1.19"}}, "cell 2": {"energy_above_the_free_gas_eV": {"r²SCAN+rVV10": 0.25, "rev-vdW-DF2": 0.3, "PBE0-D3(BJ)": 0.22, "r²SCAN": 0.31}, "r²SCAN+rVV10": {"zero-point_energy_above_the_free_gas's_eV": 0.05, "gas's_wavenumbers_per_cm": [210, 300, 340], "nearest_contacts_Å": "He···Al 2.49, He···N 2.66, He···N 2.68, He···Al 2.72, He···Al 2.75, He···Al 2.79", "gas's_Bader_charge": -0.05, "from_its_centre_to_the_untouched_film's_nearest_atom_Å": 2.47, "film's_largest_move_Å": "Al 0.03", "film's_strain_energy_eV": 0.01, "film's_bonds_changed": "none", "film's_atoms_within_4_Å_of_that_centre": "Al 0.50 0.59 2.37; N 0.44 -1.91 -1.79; N -2.19 1.45 -0.54; Al 2.13 1.68 -0.27; Al -1.08 -2.38 -0.86; Al -2.04 0.27 -1.89; N 0.04 -1.20 2.52; Al 2.11 -1.66 -0.83; N 1.70 1.68 1.54; N 0.65 2.57 -1.03; Al -2.35 1.09 1.32; N -0.93 1.75 2.26; N 2.86 0.11 -0.93; Al -1.17 2.93 -0.75; N -0.61 0.77 -3.11; N -2.60 -1.45 -1.37; Al 0.46 -0.79 -3.34; N -3.04 -0.60 1.57; N 2.23 -2.55 0.86; N -0.73 -3.39 0.64; Al 0.26 3.26 1.87; Al 0.30 2.52 -2.82; Al 1.65 -2.19 2.62; Al -0.93 -2.85 2.40"}}, "cell 3": {"energy_above_the_free_gas_eV": {"r²SCAN+rVV10": 0.39, "rev-vdW-DF2": 0.39, "PBE0-D3(BJ)": 0.34, "r²SCAN": 0.45}, "r²SCAN+rVV10": {"zero-point_energy_above_the_free_gas's_eV": 0.06, "gas's_wavenumbers_per_cm": [240, 310, 390], "nearest_contacts_Å": "He···Al 2.53, He···N 2.53, He···N 2.59, He···N 2.66, He···Al 2.76, He···Al 2.77", "gas's_Bader_charge": -0.05, "from_its_centre_to_the_untouched_film's_nearest_atom_Å": 2.1, "film's_largest_move_Å": "N 0.53", "film's_strain_energy_eV": 0.06, "film's_bonds_changed": {"made": {"Al–N": 1}}, "film's_atoms_within_4_Å_of_that_centre": "Al -0.71 2.42 0.23; N -2.01 -1.19 -0.97; N 2.38 0.10 -1.00; N -1.16 -1.30 2.01; Al 0.98 0.86 2.43; Al 1.29 1.15 -2.17; N -0.59 1.82 2.03; N 0.77 2.56 -0.99; N 1.88 -1.07 1.94; Al -1.78 -2.27 0.55; Al -0.89 -0.92 -2.69; Al 2.89 0.06 0.73; Al 0.40 -2.27 1.92; N -2.21 1.87 -0.85; Al -1.85 0.34 2.43; Al 2.17 -1.71 -1.47; N 2.29 1.70 1.47; Al -3.20 0.33 -0.52; N -0.29 0.78 -3.20; N 0.69 -2.01 -2.83; N -0.29 -3.53 0.77; Al -1.61 2.01 -2.63; N -3.43 0.29 1.36; Al 2.27 3.04 0.04; N 2.44 -3.05 -0.19"}}, "cell 4": {"energy_above_the_free_gas_eV": {"r²SCAN+rVV10": 0.55, "rev-vdW-DF2": 0.59, "PBE0-D3(BJ)": 0.5, "r²SCAN": 0.6}, "r²SCAN+rVV10": {"zero-point_energy_above_the_free_gas's_eV": 0.07, "gas's_wavenumbers_per_cm": [270, 290, 530], "nearest_contacts_Å": "He···Al 2.34, He···N 2.36, He···N 2.48, He···Al 2.53, He···Al 2.57, He···N 2.67", "gas's_Bader_charge": -0.06, "from_its_centre_to_the_untouched_film's_nearest_atom_Å": 2.29, "film's_largest_move_Å": "N 0.08", "film's_strain_energy_eV": 0.03, "film's_bonds_changed": "none", "film's_atoms_within_4_Å_of_that_centre": "Al -1.23 0.15 1.98; N 2.16 -0.62 -0.71; N -2.41 -0.32 0.51; Al -0.13 2.52 0.20; Al 0.99 -1.19 -2.06; N 0.02 -1.30 2.34; N -0.34 1.79 1.98; N -1.13 2.04 -1.36; N -0.68 -2.05 -1.78; Al -2.50 0.70 -1.17; Al 2.17 1.00 -1.59; N 1.59 2.39 -0.55; Al -2.14 -1.99 -0.57; Al 2.58 -1.93 0.58; Al 1.59 -0.39 2.85; Al 0.07 -2.95 1.56; N 1.18 0.34 -3.12; Al -0.12 1.80 -3.04; N 2.51 1.22 2.42; Al 2.78 2.27 0.93; N -1.54 -3.32 0.70; N 1.37 -3.51 0.23; Al 0.34 -3.51 -1.43; N -2.83 -0.62 -2.49"}}, "cell 5": {"energy_above_the_free_gas_eV": {"r²SCAN+rVV10": 0.65, "rev-vdW-DF2": 0.7, "PBE0-D3(BJ)": 0.59, "r²SCAN": 0.71}, "r²SCAN+rVV10": {"zero-point_energy_above_the_free_gas's_eV": 0.07, "gas's_wavenumbers_per_cm": [210, 360, 540], "nearest_contacts_Å": "He···Al 2.13, He···N 2.36, He···Al 2.51, He···Al 2.52, He···N 2.56, He···N 2.58", "gas's_Bader_charge": -0.07, "from_its_centre_to_the_untouched_film's_nearest_atom_Å": 2.09, "film's_largest_move_Å": "N 0.06", "film's_strain_energy_eV": 0.03, "film's_bonds_changed": "none", "film's_atoms_within_4_Å_of_that_centre": "Al 1.76 -0.95 -0.75; N -1.41 1.86 0.33; Al 1.29 0.37 2.13; Al -2.28 0.70 -0.83; N 2.15 -0.86 1.09; N -2.32 -1.10 -0.26; N 0.49 -2.46 -0.84; Al -1.05 -2.47 0.16; N 1.27 -0.08 -2.38; Al 0.20 2.71 0.05; N 1.33 2.15 1.44; Al -1.61 1.29 2.14; N -0.41 0.16 3.01; Al -0.44 -0.41 -3.19; N -1.70 0.96 -2.66; N 0.62 2.86 -1.86; Al 2.06 1.66 -2.28; N 3.32 1.43 -0.95; Al 3.10 2.31 0.65; N -1.45 -2.04 -3.06; Al -2.75 -2.23 -1.80; Al -0.02 -3.08 -2.53; Al -3.65 -1.15 1.12"}}}, "run_times": ["r²SCAN+rVV10 relaxation and vibrations of the free gas, in VASP (1 atoms): 45 s on 16 vCPUs (AMD EPYC).", "single points in r²SCAN+rVV10, then rev-vdW-DF2, then r²SCAN, then PBE0-D3(BJ), in VASP, 17 runs (1 to 109 atoms): 185 to 1,229 s each on 16 vCPUs (AMD EPYC, Intel Xeon).", "r²SCAN+rVV10 relaxation of the film alone, in VASP, 10 runs (108 atoms): 91 to 406 s each on 16 vCPUs (AMD EPYC, Intel Xeon).", "the search for sites and paths with the learned potential PET-MAD-S 1.6, 5 runs (109 atoms): 1,366 to 2,516 s each on 16 vCPUs (AMD EPYC, Intel Xeon).", "r²SCAN+rVV10 relaxation of the gas at a site, in VASP, 14 runs (109 atoms): 100 to 177 s each on 16 vCPUs (AMD EPYC, Intel Xeon).", "r²SCAN+rVV10 search for the saddle at a top, in VASP, 25 runs (109 atoms): 195 to 426 s each on 16 vCPUs (AMD EPYC, Intel Xeon).", "r²SCAN+rVV10 relaxations from both sides of the highest top, in VASP, 5 runs (109 atoms): 536 to 1,176 s each on 16 vCPUs (AMD EPYC, Intel Xeon).", "single points in r²SCAN+rVV10, in VASP, 10 runs (108 atoms): 170 to 422 s each on 16 vCPUs (AMD EPYC, Intel Xeon).", "r²SCAN+rVV10 vibrations of the gas in the held film, in VASP, 10 runs (109 atoms): 249 to 579 s each on 16 vCPUs (AMD EPYC, Intel Xeon)."]}